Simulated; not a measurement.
{"formula": "AgSb6Te10", "space_group": "R-3m", "property": "optical response and colour of a metal", "method": {"name": "r²SCAN+rVV10", "program": "dft", "known_error": "In our tests on 21 metals, its reflectance near 633 nm missed the measured one by 4 percentage points in the median, but by 19 to 28 in copper, TiN and AuAl₂, and in an earlier test by 38 in VN."}, "notes": ["The spectrum is that of independent particles, without local fields or spin–orbit coupling. The free electrons' damping isn't calculated, but taken as 0.1 eV. The transitions between bands are smeared by 0.1 eV, and their lifetimes, which would smooth peaks and dips, are left out.", "A reflectance is a flat surface's at normal incidence, and the colour is that of its mirror reflection in daylight. They and ε are means over polarisations. The film is free-standing and has that mean ε, and the sunlight is AM1.5G. The sphere is far smaller than the wavelength, and a value for a range is a mean over photon energy.", "Local fields would change ε most for light polarised perpendicular to its layers.", "The lowest plasmon is taken as the first energy at which ε₁ rises through zero with an ε₂ under 2, or under 5 if that zero is sharp. The strongest peak of energy loss can lie far higher. Over 8 eV ε₁ often grazes zero, so the plasmon can be many eV wide, and another zero could have counted. Its energy hasn't been tested against measurement."], "structure": {"cell": {"a": 4.257, "c": 102.776}, "sites": [["Ag", "3a", 0, 0, 0], ["Sb", "6c", 0, 0, 0.2365], ["Sb", "6c", 0, 0, 0.299], ["Sb", "6c", 0, 0, 0.4689], ["Te", "6c", 0, 0, 0.0511], ["Te", "6c", 0, 0, 0.1162], ["Te", "6c", 0, 0, 0.1811], ["Te", "6c", 0, 0, 0.3491], ["Te", "6c", 0, 0, 0.4135]], "relaxed_in": "r²SCAN+rVV10", "starting_structure": "a guess, made by putting other elements into another crystal's structure, and relaxing or resizing it with learned potentials"}, "values": {"unscreened_plasma_energy_of_free_electrons_eV": 1.51, "least_unscreened_plasma_energy_over_polarisations_eV": 0.83, "polarisation_of_plasmon_and_onset": "across c", "lowest_plasmon_eV": 16.35, "interband_onset_eV": null, "reflectance_percent": {"450 nm": 72, "550 nm": 67, "633 nm": 66, "650 nm": 65}, "permittivity_at_633_nm": {"ε1": 6.2, "ε2": 50}, "interband_ε2": {"0.5 eV": 35, "0.75 eV": 17, "1 eV": 17, "1.25 eV": 28, "1.5 eV": 46, "2 eV": 48, "3 eV": 19, "5 eV": 2.8}, "colour_CIELAB": {"L*": 85, "a*": 1, "b*": -4, "C*": 4}, "sunlight_absorbed_by_an_opaque_piece_percent": 37, "daylight_through_a_10_nm_film_percent": 9, "width_of_hyperbolic_range_eV": 0.0, "absorption_of_a_small_sphere_in_water_um2_per_um3": {"400 to 700 nm": 7.0, "700 to 1350 nm": 1.8}, "mean_interband_ε2_from_800_to_2500_nm": 26}, "ground_state": {"method": "r²SCAN+rVV10", "program": "dft", "energy_above_hull_meV_per_atom": 0, "magnetic_order": "none"}, "notes_on_the_results": {"notes": ["The free electrons' plasma energy is 1.51 eV (1.8 across c and 0.8 along c). The plasmon is given for light polarised across c, where the crystal conducts best. That polarisation's ε₁ first rises through zero at 0.18 eV, but with an ε₂ of 72 that is too damped to count as a plasmon. The lowest zero that is sharp, or has little loss, is the plasmon at 16.35 eV.", "Up to 8 eV, the mean ε₂ of the transitions between bands has local peaks of 51 at 1.9 eV and 5.2 at 7.2 eV. For light polarised across c, the ε₂ of the transitions between bands is already over 1 at 0.3 eV, the lowest energy that is looked at, so no onset is given. A clear window, in which it stays under 1 just above the plasmon, is looked for only where the plasmon lies under 5 eV.", "At 633 nm, depending on the polarisation, it reflects 65% across c and 67% along c, a contrast of 3 points by the unrounded values.", "The absorption of a small sphere of it in water has no strong, clear peak between 0.5 and 5 eV, but rises to 191 μm² per μm³ by 5 eV. The sphere's plasmon needs ε₁ near −3.5 and a small ε₂.", "From 6.18 eV to 6.68 eV, ε₁ is negative for one polarisation and positive for another, and that is the widest of several such stretches. But to count as hyperbolic it has to be larger in size than ε₂ in both, and no such range is 0.05 eV wide. Within that stretch it comes nearest at 6.33 eV, where ε is −0.63 + 3.4i across c and 0.45 + 2.5i along c.", "The remaining notes are on the crystal's structure and ground state.", "The ground state's Fermi level lies about 0.3 eV below a gap of about 0.4 eV, with 1 hole between them for every 17 atoms."]}, "run_times": {"this_property": ["r²SCAN+rVV10 single point with independent-particle optics (17 atoms, 100 k-points, 279 bands, k·p interpolation between the k-points): 88 s on 16 vCPUs (Intel Xeon)."]}}